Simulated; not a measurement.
{"formula": "YMoB4", "space_group": "Pbam", "property": "Bader charges", "method": {"name": "r²SCAN, with Bader's analysis of the density", "program": "our DFT code", "known_error": "In our tests on over 100 crystals, our DFT code's and VASP's mean charges of an element differed by 0.01 e in the median, and by about 0.3 e at most, in perchlorates, where our DFT code's match a calculation with all the electrons."}, "notes": ["Sites are numbered by element in the order of the structure's list, and are given only where an element's atoms differ by 0.05 e or more.", "A Bader charge is not an oxidation state: in a salt it's usually smaller, and in an alloy it also counts how the atoms share the space.", "Our own script averages the atoms' charges, and gives any maximum of the density on a bond between two like atoms of a non-metal or metalloid to those atoms.", "The remaining notes are on the crystal's structure and ground state.", "In an intermetallic compound, boride, carbide or silicide of a transition metal, the gap in r²SCAN can be too wide as well as too narrow."], "structure": {"cell": {"a": 6.024, "b": 11.638, "c": 3.623}, "sites": [["Y", "4g", 0.1272, 0.1496, 0], ["Mo", "4g", 0.1285, 0.417, 0], ["B", "4h", 0.024, 0.6932, 0.5], ["B", "4h", 0.1138, 0.5473, 0.5], ["B", "4h", 0.1339, 0.9681, 0.5], ["B", "4h", 0.214, 0.8142, 0.5]], "relaxed_in": "r²SCAN", "starting_structure": "a measured one from the Crystallography Open Database"}, "values": {"mean_charges_e": {"Y": 1.77, "Mo": 0.73, "B": -0.62}, "charges_of_unlike_sites_e": {"B1": -0.61, "B2": -0.66, "B3": -0.58, "B4": -0.64}, "mean_basin_volumes_Å3": {"Y": 12.9, "Mo": 13.3, "B": 9.3}}, "ground_state": {"method": "r²SCAN", "program": "our DFT code", "energy_above_hull_meV_per_atom": 0, "magnetic_order": "none"}, "run_times": {"this_property": ["Our DFT code, r²SCAN single point with Bader charges (24 atoms, 162 k-points): 10 s on 16 vCPUs (AMD EPYC)."]}}